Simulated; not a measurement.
{"formula": "NiPdPt2", "space_group": "R-3m", "property": "optical response and colour of a metal", "method": {"name": "r²SCAN", "program": "dft", "known_error": "In our tests on 21 metals, its reflectance near 633 nm missed the measured one by 4 percentage points in the median, but by 19 to 28 in copper, TiN and AuAl₂, and in an earlier test by 38 in VN."}, "notes": ["The spectrum is that of independent particles, without local fields or spin–orbit coupling. The free electrons' damping isn't calculated, but taken as 0.1 eV. The transitions between bands are smeared by 0.1 eV, and their lifetimes, which would smooth peaks and dips, are left out.", "A reflectance is a flat surface's at normal incidence, and the colour is that of its mirror reflection in daylight. They and ε are means over polarisations. The film is free-standing and has that mean ε, and the sunlight is AM1.5G. The sphere is far smaller than the wavelength, and a value for a range is a mean over photon energy.", "These are the figures of the magnetic order that is given, and can change much with that order. The plasma energy and colour can be far off if the moments are false.", "The lowest plasmon is taken as the first energy at which ε₁ rises through zero with an ε₂ under 2, or under 5 if that zero is sharp.", "The remaining notes are on the crystal's structure and ground state.", "r²SCAN can give a metal moments that are too large, or that the real one lacks, and can choose the wrong order."], "values": {"unscreened_plasma_energy_of_free_electrons_eV": 6.93, "least_unscreened_plasma_energy_over_polarisations_eV": 4.46, "polarisation_of_plasmon_and_onset": "across c", "lowest_plasmon_eV": null, "interband_onset_eV": null, "reflectance_percent": {"450 nm": 65, "550 nm": 69, "633 nm": 71, "650 nm": 71}, "permittivity_at_633_nm": {"ε1": -15, "ε2": 22}, "interband_ε2": {"0.5 eV": 74, "0.75 eV": 80, "1 eV": 60, "1.25 eV": 34, "1.5 eV": 27, "2 eV": 21, "3 eV": 12, "5 eV": 4.7}, "plasmonic_quality_−ε1/ε2_at_633_nm": 0.7, "colour_CIELAB": {"L*": 86, "a*": 0, "b*": 3, "C*": 3}, "sunlight_absorbed_by_an_opaque_piece_percent": 25, "daylight_through_a_10_nm_film_percent": 20, "width_of_hyperbolic_range_eV": 0.0, "absorption_of_a_small_sphere_in_water_um2_per_um3": {"400 to 700 nm": 14, "700 to 1350 nm": 2.6}, "mean_interband_ε2_from_800_to_2500_nm": 55}, "structure": {"cell": {"a": 2.737, "c": 26.43}, "sites": [["Ni", "3a", 0, 0, 0], ["Pd", "3b", 0, 0, 0.5], ["Pt", "6c", 0, 0, 0.2556]], "relaxed_in": "r²SCAN", "starting_structure": "a calculated one from the Alexandria database"}, "ground_state": {"method": "r²SCAN", "program": "dft", "energy_above_hull_meV_per_atom": 0, "magnetic_order": "ferromagnetic"}, "notes_on_the_results": {"notes": ["The free electrons' plasma energy is 6.93 eV (7.9 across c and 4.5 along c). The plasmon is given for light polarised across c, where the crystal conducts best. That polarisation's ε₁ first rises through zero at 6.40 eV, but with an ε₂ of 3.8 that is too damped to count as a plasmon. With such a loss a zero counts only if its width is under a fifth of its energy, and this one's width is 5.43 eV. That polarisation has no plasmon up to 24 eV.", "For light polarised across c, the ε₂ of the transitions between bands is already over 1 at 0.3 eV, the lowest energy that is looked at, so no onset is given.", "At 633 nm, depending on the polarisation, it reflects 72% across c and 69% along c, a contrast of 3 points.", "The absorption of a small sphere of it in water has no strong, clear peak between 0.5 and 5 eV, but rises to 110 μm² per μm³ by 5 eV. The sphere's plasmon needs ε₁ near −3.5 and a small ε₂.", "From 0.52 eV to 0.84 eV, ε₁ is negative for one polarisation and positive for another, and that is the widest of several such stretches. But to count as hyperbolic it has to be larger in size than ε₂ in both, and no such range is 0.05 eV wide. Within that stretch it comes nearest at 0.67 eV, where ε is −119 + 88i across c and 33 + 101i along c."]}, "run_times": {"this_property": ["r²SCAN single point with independent-particle optics (4 atoms, 3,456 k-points, 79 bands, k·p interpolation between the k-points, spin-polarised): 3.6 min on 4 vCPUs (AMD EPYC)."]}}